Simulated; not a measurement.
{"formula": "Mg3Au4Ga7", "space_group": "C2/m", "property": "Mössbauer parameters", "of": {"nucleus": "197Au"}, "method": {"name": "r²SCAN", "program": "dft", "known_error": "Those of linear gold(I) were 11 to 38% too small, and those of square-planar gold(III) up to 1.9 mm/s off, most of all where the measured one is near zero."}, "notes": ["Spin–orbit coupling is left out, which can move the gradients at and beside Au. In our tests it moved some heavy elements' by next to nothing, and Bi's in Bi₂Se₃ by over half.", "The line was fitted to shifts from −1.47 to +2.45 mm/s, so one outside that range may be further off."], "values": {"sites": {"Au1": {"isomer_shift_mm_per_s": null, "quadrupole_splitting_mm_per_s": 1.66, "Vzz_1e21_V_per_m2": 15.6, "asymmetry": 0.11, "Vzz_axis": "along a"}, "Au2": {"isomer_shift_mm_per_s": null, "quadrupole_splitting_mm_per_s": -1.77, "Vzz_1e21_V_per_m2": -16.7, "asymmetry": 0.06, "Vzz_axis": "at 13° to its shortest bond (to Ga)"}}}, "structure": {"cell": {"a": 15.154, "b": 3.995, "c": 10.062, "beta": 123.46}, "sites": [["Mg", "2a", 0, 0, 0], ["Mg", "4i", 0.3081, 0, 0.3047], ["Au", "4i", 0.1161, 0, 0.8165], ["Au", "4i", 0.3469, 0, 0.7616], ["Ga", "2c", 0, 0, 0.5], ["Ga", "4i", 0.1713, 0, 0.443], ["Ga", "4i", 0.3265, 0, 0.9913], ["Ga", "4i", 0.4787, 0, 0.6706]], "relaxed_in": "r²SCAN", "starting_structure": "a guess, made by putting other elements into a known structure and scaling its cell"}, "ground_state": {"method": "r²SCAN", "program": "dft", "energy_above_hull_meV_per_atom": 87, "magnetic_order": "none"}, "notes_on_the_results": {"notes": ["The parameters are for atoms at rest. Velocities are for the γ ray of 77.3 keV. The splitting has the sign of eQVzz, for the ground level's tabulated quadrupole moment Q of +547 mb (Stone, IAEA, INDC(NDS)-0833, 2021). A site's number counts its element's sites in the structure's order.", "At Au1 the isomer shift comes out as +4.74 mm/s.", "At Au2 the isomer shift comes out as +4.50 mm/s.", "By Löwdin's projections in the DFT code, Au1's d orbitals hold 9.59 electrons, and dxy + dx²−y² − (dxz + dyz)/2 − dz² is −0.07, with z along the axis of Vzz; Au2's d orbitals hold 9.65 electrons, and dxy + dx²−y² − (dxz + dyz)/2 − dz² is +0.06, with z along the axis of Vzz. These counts move charge from anions to cations, so they compare only between sites with like neighbours, and to about 0.03 electron. A positive imbalance makes Vzz more positive, but uneven p orbitals, which aren't counted, often outweigh it.", "The isomer shift is against a source in Pt, from the density at the nucleus by a straight line that is fitted to the measured shifts of 12 sites. It misses those by nearly a fifth of their range, so the shift isn't given as a value."]}, "run_times": {"this_property": ["r²SCAN single point with electric field gradients (14 atoms, 756 k-points): 37 s on 16 vCPUs (Intel Xeon).", "r²SCAN single point with electric field gradients on a coarser k-mesh as a check (14 atoms, 375 k-points): 76 s on 4 vCPUs (Intel Xeon).", "r²SCAN single point (14 atoms, 375 k-points): 19 s on 16 vCPUs (AMD EPYC).", "Together these used 20 vCPU-minutes."]}}